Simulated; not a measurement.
{"material": "P4₂/ncm AuBr(001) on P-3m1 SrMg₂As₂(10-11)", "family": "junctions of semiconductors and insulators", "design": {"substrate": "SrMg2As2", "film": "AuBr", "fit": 1}, "method": "One abrupt interface between two stoichiometric slabs in vacuum, at 0 K, with the film strained to the substrate. Indices are on the axes of each space group's standard setting. Each crystal was relaxed beforehand in r²SCAN+rVV10 in VASP. The learned potential PET-MAD ranked its faces and endings, and with D3 chose the arrangement, and but for magnetic metals and some other magnets set the film's thinning and inner displacements and each slab's far face, which DFT holds as they are. r²SCAN+rVV10 in our DFT code (PAW, 480 eV, dipole correction) relaxed up to 6 Å on each side of the interface, and the same atoms of each slab alone, for up to three pairs of endings. The values are those of the pair with the highest work of separation less the cost of its two cuts, which is the potential's less what the bare slabs gain in DFT. Band edges are those of the unstrained bulk crystals in HSE06, plus any spin–orbit shift from r²SCAN in VASP, lined up by the atoms' potentials in each slab's middle, and followed to the interface along any field there.", "check_against_measurements": {"summary": "The valence offsets were compared with published measurements on 103 pairs, whatever face was measured, and the conduction offsets on 40, many of them derived from measured gaps. They were 0.91 and 0.93 eV off (root mean square). Half of the valence offsets were within 0.38 eV, but 19 missed by over 1 eV, and the worst by 3.9 eV. Sorted afterwards, those with a face that is said to be made neutral by a partly filled plane, or with a warning of a field, did no better than predicting no change, and those with a gap of over 6 eV were about 1.2 eV off. The work and the dipole are unchecked. About a fifth of the library was added after this comparison: most of its magnets, ordered alloys and semimetals, every crystal of over 24 atoms, and those with Pr, Nd or a noble gas.", "properties": {"valence offset": {"bar": "missed, with a mean error in a change of 0.92 eV, against a bar of 0.35 and 1.76 for predicting no change", "least_change_taken_as_resolved": "0.95 eV"}, "conduction offset": {"bar": "missed, with a mean error in a change of 0.70 eV, against a bar of 0.35 and 1.42 for predicting no change", "least_change_taken_as_resolved": "0.95 eV"}}}, "warnings": ["Nothing tests how far the two crystals would react in time, or whether this interface could be grown. Other faces, endings or oxygen contents can give very different values."], "caution": "Some of these results are doubtful; see the notes after them.", "substrate": {"formula": "SrMg2As2", "space_group": "P-3m1", "lattice_lengths_A": [4.402, 4.402, 7.389], "face": "(10-11)", "cells_in_the_ending": 1, "outer_planes_before_relaxing": "Mg, SrAs at 0.9 Å, As at 1.2 Å, Mg at 2.0 Å", "on_the_relaxed_bare_face": "each element's outermost atom lies at a depth of 0.0 Å for Mg, 0.4 Å for As and 0.7 Å for Sr", "hse06_gap_eV": 1.86, "r2scan_rvv10_gap_without_spin_orbit_coupling_eV": 1.7, "spin_orbit_coupling_included": true, "bare_ionisation_energy_eV": 4.01, "bare_electron_affinity_eV": 2.15}, "film": {"formula": "AuBr", "space_group": "P4_2/ncm", "lattice_lengths_A": [4.184, 4.184, 12.564], "face": "(001)", "cells_in_the_ending": 1, "outer_planes_before_relaxing": "Br, Au₂ at 2.0 Å", "on_the_relaxed_bare_face": "each element's outermost atom lies at a depth of 0.0 Å for Br and 1.9 Å for Au", "note": "The lattice lengths are the unstrained crystal's, and the bare levels the strained film's.", "hse06_gap_eV": 2.5, "r2scan_rvv10_gap_without_spin_orbit_coupling_eV": 1.82, "spin_orbit_coupling_included": true, "bare_ionisation_energy_eV": 5.76, "bare_electron_affinity_eV": 3.26}, "fit": "8 cells of AuBr(001) on 4 of SrMg₂As₂(10-11), with [010] along [2-1-1-3], in 146.4 Å² and 216 atoms; the film is strained by +3.1% and +1.4% in the plane and −2.2% along its normal", "values": {"valence_offset_eV": -1.64, "conduction_offset_eV": -0.99, "work_of_separation_J_per_m2": 0.27, "shortest_distance_across_A": 2.83, "interface_dipole_eV": 0.11, "alignment": "staggered (type II), with the lower conduction edge in AuBr and the higher valence edge in SrMg₂As₂"}, "standard_errors": {}, "definitions": {"valence_offset_eV": "The film's valence edge less the substrate's.", "conduction_offset_eV": "The film's conduction edge less the substrate's.", "work_of_separation_J_per_m2": "The energy to part the interface into two relaxed slabs, with the film still strained.", "shortest_distance_across_A": "The shortest distance between an atom of the substrate and one of the film.", "interface_dipole_eV": "How far joining raises the film's levels against the substrate's, from where a common vacuum level puts them."}, "search": ["the learned potential PET-MAD, with D3's dispersion, relaxed 32 placings, and has a work of separation of 0.42 J/m² for this one", "SrMg₂As₂ ends, before relaxing and in one cell of its face, in Mg, SrAs at 0.9 Å, As at 1.2 Å, Mg at 2.0 Å", "AuBr ends, before relaxing and in one cell of its face, in Br, Au₂ at 2.0 Å"], "other_endings": [], "bonding": "shortest distance across 2.83 Å (Br–Mg, the film's atom first); contacts within 1.17 times their covalent radii and 0.7 Å of both atoms' shortest: Br–Mg 2.0 per nm² at 2.83–2.95 Å, Br–Sr 2.0 per nm² at 3.40–3.58 Å", "structure": {"cell_A": [[2.201, 8.314, 0.0], [-15.407, 8.314, 0.0], [0.0, 0.0, 50.4]], "symbols": "Mg As Sr As Mg Mg As Sr As Mg Mg As Sr As Mg Mg As Sr As Mg Mg As Sr As Mg Mg As Sr As Mg Mg As Sr As Mg Mg As Sr As Mg Mg As Sr As Mg Mg As Sr As Mg Mg As Sr As Mg Mg As Sr As Mg Mg As Sr As Mg Mg As Sr As Mg Mg As Sr As Mg Mg As Sr As Mg Mg As Sr As Mg Mg As Sr As Mg Mg As Sr As Mg Mg As Sr As Mg Mg As Sr As Mg Mg As Sr As Mg Mg As Sr As Mg Mg As Sr As Mg Br Au Au Br Br Au Au Br Br Au Au Br Br Au Au Br Br Au Au Br Br Au Au Br Br Au Au Br Br Au Au Br Br Au Au Br Br Au Au Br Br Au Au Br Br Au Au Br Br Au Au Br Br Au Au Br Br Au Au Br Br Au Au Br Br Au Au Br Br Au Au Br Br Au Au Br Br Au Au Br Br Au Au Br Br Au Au Br Br Au Au Br Br Au Au Br", "substrate_atoms": 120, "positions_from_the_learned_potential_A": [[-8.81, 12.61, 6.63], [-11.01, 13.91, 7.05], [-11.01, 7.93, 7.31], [-8.81, 10.17, 7.55], [-11.01, 11.42, 8.38], [-11.01, 14.32, 9.69], [-11.01, 7.33, 10.44], [-8.81, 9.64, 10.71], [-11.01, 11.94, 10.98], [-8.8, 13.24, 11.7], [-11.0, 7.78, 13.09], [-8.8, 9.08, 13.85], [-11.0, 11.38, 14.09], [-8.8, 13.69, 14.33], [-11.0, 14.99, 15.09], [-8.8, 9.53, 16.48], [-11.0, 10.83, 17.24], [-8.8, 13.13, 17.48], [-11.0, 15.44, 17.72], [-11.0, 8.42, 18.48], [-11.0, 11.28, 19.87], [-8.8, 12.59, 20.56], [-11.0, 14.88, 20.87], [-11.0, 8.87, 21.12], [-8.8, 10.19, 21.88], [-8.8, 13.09, 23.19], [-11.02, 14.35, 23.98], [-11.0, 8.29, 24.39], [-8.79, 10.67, 24.47], [-11.01, 11.95, 25.07], [-6.6, 4.29, 6.63], [-8.8, 5.59, 7.05], [-6.6, 7.93, 7.31], [-4.4, 10.17, 7.55], [-6.6, 11.42, 8.38], [-8.8, 6.01, 9.69], [-6.6, 7.33, 10.44], [-4.4, 9.64, 10.71], [-6.6, 11.94, 10.98], [-6.6, 4.93, 11.7], [-6.6, 7.78, 13.09], [-4.4, 9.08, 13.85], [-6.6, 11.38, 14.09], [-6.6, 5.38, 14.33], [-8.8, 6.68, 15.09], [-4.4, 9.53, 16.48], [-6.6, 10.83, 17.24], [-6.6, 4.82, 17.48], [-8.8, 7.12, 17.72], [-6.6, 8.42, 18.48], [-6.6, 11.28, 19.87], [-6.6, 4.27, 20.57], [-8.8, 6.57, 20.87], [-6.6, 8.87, 21.12], [-4.4, 10.19, 21.88], [-6.61, 4.77, 23.2], [-8.81, 6.05, 23.97], [-6.59, 8.28, 24.37], [-4.41, 10.64, 24.49], [-6.59, 11.97, 25.11], [-13.21, 12.61, 6.63], [-0.0, 5.59, 7.05], [-13.21, 16.25, 7.31], [-13.21, 10.17, 7.55], [-0.0, 3.1, 8.38], [-0.0, 6.01, 9.69], [-13.21, 15.64, 10.44], [-13.21, 9.64, 10.71], [-0.0, 3.62, 10.98], [-13.21, 13.24, 11.7], [-13.21, 16.09, 13.09], [-13.21, 9.08, 13.85], [-0.0, 3.07, 14.09], [-13.21, 13.69, 14.33], [0.0, 6.68, 15.09], [-13.21, 9.53, 16.48], [0.0, 2.51, 17.24], [-13.21, 13.13, 17.48], [-0.0, 7.12, 17.72], [0.0, 0.11, 18.48], [-0.0, 2.96, 19.87], [-13.21, 12.58, 20.56], [-0.0, 6.57, 20.87], [0.0, 0.55, 21.11], [-13.2, 10.18, 21.86], [-13.21, 13.08, 23.18], [-0.01, 6.03, 23.98], [-13.21, 16.59, 24.39], [-13.2, 10.64, 24.44], [-0.01, 3.63, 25.03], [-2.2, 4.29, 6.63], [-4.4, 5.59, 7.05], [-2.2, 7.93, 7.31], [-2.2, 1.86, 7.55], [-4.4, 3.1, 8.38], [-4.4, 6.01, 9.69], [-2.2, 7.33, 10.44], [-2.2, 1.33, 10.71], [-4.4, 3.62, 10.98], [-2.2, 4.93, 11.7], [-2.2, 7.78, 13.09], [0.0, 9.08, 13.85], [-4.4, 3.07, 14.09], [-2.2, 5.38, 14.33], [-4.4, 6.68, 15.09], [-2.2, 1.21, 16.48], [-4.4, 2.51, 17.24], [-2.2, 4.82, 17.48], [-4.4, 7.12, 17.72], [-2.2, 8.42, 18.48], [-4.4, 2.96, 19.87], [-2.2, 4.27, 20.56], [-4.4, 6.57, 20.87], [-2.2, 8.87, 21.11], [-2.2, 1.86, 21.86], [-2.2, 4.77, 23.18], [-4.4, 6.03, 23.98], [-2.2, 8.27, 24.35], [-2.19, 2.3, 24.45], [-4.39, 3.6, 25.0], [-8.47, 11.71, 43.77], [-7.16, 12.49, 41.82], [-5.64, 9.89, 41.82], [-8.05, 4.95, 39.88], [-8.46, 11.71, 37.63], [-5.1, 11.97, 35.68], [-7.71, 10.4, 35.68], [-8.05, 4.96, 33.73], [-8.44, 11.69, 31.53], [-7.16, 12.49, 29.57], [-5.66, 9.86, 29.58], [-8.21, 5.09, 27.55], [-9.57, 7.56, 43.77], [-8.26, 8.33, 41.82], [-6.74, 5.74, 41.82], [-6.95, 9.1, 39.88], [-9.56, 7.55, 37.63], [-6.2, 7.81, 35.68], [-8.81, 6.25, 35.68], [-6.95, 9.11, 33.73], [-9.57, 7.55, 31.52], [-8.26, 8.31, 29.58], [-6.84, 5.68, 29.61], [-6.97, 9.13, 27.59], [-5.44, 6.52, 43.77], [-4.13, 7.29, 41.82], [-2.62, 4.7, 41.82], [-2.82, 8.06, 39.88], [-5.44, 6.51, 37.63], [-2.07, 6.77, 35.68], [-4.68, 5.21, 35.68], [-2.82, 8.07, 33.73], [-5.43, 6.48, 31.47], [-4.14, 7.3, 29.55], [-2.58, 4.74, 29.57], [-2.84, 8.11, 27.56], [-4.34, 10.67, 43.77], [-5.23, 3.14, 41.82], [-1.51, 8.85, 41.82], [-3.93, 3.91, 39.88], [-4.34, 10.67, 37.63], [-3.17, 2.61, 35.68], [-3.58, 9.36, 35.68], [-3.92, 3.92, 33.73], [-4.37, 10.6, 31.55], [-5.31, 3.12, 29.61], [-1.53, 8.87, 29.53], [-4.11, 4.14, 27.69], [-1.32, 5.48, 43.77], [-0.01, 6.25, 41.82], [-13.9, 11.97, 41.82], [1.3, 7.02, 39.88], [-1.31, 5.47, 37.63], [-13.35, 14.04, 35.68], [-0.56, 4.17, 35.68], [1.31, 7.03, 33.73], [-1.2, 5.51, 31.45], [0.06, 6.3, 29.48], [-13.82, 12.03, 29.57], [1.41, 7.01, 27.49], [-2.42, 1.32, 43.77], [-1.11, 2.1, 41.82], [-12.8, 16.13, 41.82], [0.2, 2.87, 39.88], [-2.41, 1.31, 37.63], [-14.45, 9.89, 35.68], [0.54, 8.33, 35.68], [0.21, 2.88, 33.73], [-0.28, 9.63, 31.51], [-1.17, 2.12, 29.6], [-12.78, 16.15, 29.5], [0.26, 2.79, 27.67], [-12.6, 12.75, 43.77], [-11.29, 13.53, 41.82], [-9.77, 10.93, 41.82], [-9.98, 14.3, 39.88], [-12.59, 12.74, 37.63], [-9.22, 13.0, 35.68], [-11.84, 11.44, 35.68], [-9.97, 14.31, 33.73], [-12.51, 12.82, 31.49], [-11.21, 13.57, 29.53], [-9.73, 10.92, 29.59], [-9.92, 14.35, 27.52], [-13.7, 8.6, 43.77], [-12.39, 9.37, 41.82], [-10.87, 6.77, 41.82], [-11.08, 10.14, 39.88], [-13.69, 8.59, 37.63], [-10.32, 8.85, 35.68], [-12.94, 7.29, 35.68], [-11.07, 10.15, 33.73], [-13.73, 8.64, 31.47], [-12.35, 9.41, 29.57], [-10.88, 6.78, 29.57], [-11.01, 10.14, 27.58]], "relaxed_positions_A": [[-8.81, 12.61, 6.63], [-11.01, 13.91, 7.05], [-11.01, 7.93, 7.31], [-8.81, 10.17, 7.55], [-11.01, 11.42, 8.38], [-11.01, 14.32, 9.69], [-11.01, 7.33, 10.44], [-8.81, 9.64, 10.71], [-11.01, 11.94, 10.98], [-8.8, 13.24, 11.7], [-11.0, 7.78, 13.09], [-8.8, 9.08, 13.85], [-11.0, 11.38, 14.09], [-8.8, 13.69, 14.33], [-11.0, 14.99, 15.09], [-8.8, 9.53, 16.48], [-11.0, 10.83, 17.24], [-8.8, 13.13, 17.48], [-11.0, 15.44, 17.72], [-11.0, 8.42, 18.48], [-11.0, 11.28, 19.87], [-8.8, 12.58, 20.6], [-11.0, 14.88, 20.86], [-11.0, 8.87, 21.13], [-8.8, 10.19, 21.88], [-8.8, 13.08, 23.22], [-11.0, 14.35, 24.03], [-11.0, 8.3, 24.29], [-8.8, 10.64, 24.52], [-11.01, 11.93, 25.01], [-6.6, 4.29, 6.63], [-8.8, 5.59, 7.05], [-6.6, 7.93, 7.31], [-4.4, 10.17, 7.55], [-6.6, 11.42, 8.38], [-8.8, 6.01, 9.69], [-6.6, 7.33, 10.44], [-4.4, 9.64, 10.71], [-6.6, 11.94, 10.98], [-6.6, 4.93, 11.7], [-6.6, 7.78, 13.09], [-4.4, 9.08, 13.85], [-6.6, 11.38, 14.09], [-6.6, 5.38, 14.33], [-8.8, 6.68, 15.09], [-4.4, 9.53, 16.48], [-6.6, 10.83, 17.24], [-6.6, 4.82, 17.48], [-8.8, 7.12, 17.72], [-6.6, 8.42, 18.48], [-6.6, 11.28, 19.87], [-6.6, 4.26, 20.6], [-8.8, 6.57, 20.86], [-6.6, 8.87, 21.13], [-4.4, 10.19, 21.89], [-6.6, 4.76, 23.22], [-8.8, 6.04, 24.04], [-6.58, 8.28, 24.28], [-4.4, 10.61, 24.53], [-6.59, 11.93, 25.05], [-13.21, 12.61, 6.63], [-0.0, 5.59, 7.05], [-13.21, 16.25, 7.31], [-13.21, 10.17, 7.55], [-0.0, 3.1, 8.38], [-0.0, 6.01, 9.69], [-13.21, 15.64, 10.44], [-13.21, 9.64, 10.71], [-0.0, 3.62, 10.98], [-13.21, 13.24, 11.7], [-13.21, 16.09, 13.09], [-13.21, 9.08, 13.85], [0.0, 3.07, 14.09], [-13.21, 13.69, 14.33], [0.0, 6.68, 15.09], [-13.21, 9.53, 16.48], [0.0, 2.51, 17.24], [-13.21, 13.13, 17.48], [0.0, 7.12, 17.72], [0.0, 0.11, 18.48], [0.0, 2.96, 19.87], [-13.2, 12.58, 20.6], [0.0, 6.57, 20.86], [0.01, 0.55, 21.12], [-13.2, 10.19, 21.87], [-13.21, 13.09, 23.21], [0.0, 6.03, 24.03], [-13.21, 16.61, 24.27], [-13.21, 10.63, 24.5], [-0.01, 3.63, 24.98], [-2.2, 4.29, 6.63], [-4.4, 5.59, 7.05], [-2.2, 7.93, 7.31], [-2.2, 1.86, 7.55], [-4.4, 3.1, 8.38], [-4.4, 6.01, 9.69], [-2.2, 7.33, 10.44], [-2.2, 1.33, 10.71], [-4.4, 3.62, 10.98], [-2.2, 4.93, 11.7], [-2.2, 7.78, 13.09], [0.0, 9.08, 13.85], [-4.4, 3.07, 14.09], [-2.2, 5.38, 14.33], [-4.4, 6.68, 15.09], [-2.2, 1.21, 16.48], [-4.4, 2.51, 17.24], [-2.2, 4.82, 17.48], [-4.4, 7.12, 17.72], [-2.2, 8.42, 18.48], [-4.4, 2.96, 19.87], [-2.2, 4.26, 20.6], [-4.4, 6.56, 20.87], [-2.2, 8.87, 21.12], [-2.2, 1.87, 21.87], [-2.2, 4.77, 23.21], [-4.4, 6.02, 24.04], [-2.19, 8.28, 24.26], [-2.19, 2.29, 24.5], [-4.39, 3.58, 24.96], [-8.46, 11.71, 43.72], [-7.15, 12.49, 41.77], [-5.63, 9.89, 41.77], [-8.04, 4.94, 39.83], [-8.45, 11.7, 37.58], [-5.09, 11.96, 35.63], [-7.7, 10.4, 35.63], [-8.04, 4.95, 33.68], [-8.4, 11.7, 31.52], [-7.13, 12.54, 29.55], [-5.66, 9.88, 29.59], [-8.26, 5.19, 27.49], [-9.56, 7.56, 43.72], [-8.25, 8.33, 41.77], [-6.73, 5.73, 41.77], [-6.94, 9.1, 39.83], [-9.55, 7.55, 37.58], [-6.19, 7.81, 35.63], [-8.8, 6.25, 35.63], [-6.94, 9.11, 33.68], [-9.59, 7.55, 31.49], [-8.25, 8.33, 29.57], [-6.89, 5.68, 29.58], [-7.0, 9.22, 27.61], [-5.43, 6.52, 43.72], [-4.13, 7.29, 41.77], [-2.61, 4.69, 41.77], [-2.82, 8.06, 39.83], [-5.43, 6.51, 37.58], [-2.06, 6.77, 35.63], [-4.68, 5.21, 35.63], [-2.81, 8.07, 33.68], [-5.44, 6.47, 31.45], [-4.14, 7.31, 29.55], [-2.59, 4.74, 29.59], [-2.85, 8.13, 27.59], [-4.33, 10.67, 43.72], [-5.23, 3.13, 41.77], [-1.51, 8.85, 41.77], [-3.92, 3.9, 39.83], [-4.33, 10.66, 37.58], [-3.16, 2.61, 35.63], [-3.58, 9.36, 35.63], [-3.91, 3.91, 33.68], [-4.35, 10.59, 31.55], [-5.32, 3.15, 29.61], [-1.54, 8.89, 29.54], [-4.12, 4.18, 27.72], [-1.31, 5.48, 43.72], [0.0, 6.25, 41.77], [-13.89, 11.97, 41.77], [1.31, 7.02, 39.83], [-1.3, 5.47, 37.58], [-13.34, 14.04, 35.63], [-0.55, 4.17, 35.63], [1.32, 7.03, 33.68], [-1.21, 5.51, 31.48], [0.05, 6.3, 29.51], [-13.82, 12.0, 29.58], [1.34, 6.97, 27.49], [-2.41, 1.32, 43.72], [-1.1, 2.09, 41.77], [-12.79, 16.13, 41.77], [0.21, 2.87, 39.83], [-2.4, 1.31, 37.58], [-14.44, 9.89, 35.63], [0.55, 8.32, 35.63], [0.21, 2.88, 33.68], [-0.28, 9.65, 31.52], [-1.17, 2.13, 29.59], [-12.83, 16.12, 29.49], [0.28, 2.76, 27.69], [-12.59, 12.75, 43.72], [-11.28, 13.53, 41.77], [-9.76, 10.93, 41.77], [-9.97, 14.3, 39.83], [-12.58, 12.74, 37.58], [-9.22, 13.0, 35.63], [-11.83, 11.44, 35.63], [-9.96, 14.31, 33.68], [-12.51, 12.81, 31.49], [-11.19, 13.59, 29.55], [-9.72, 10.93, 29.58], [-10.0, 14.39, 27.5], [-13.69, 8.59, 43.72], [-12.38, 9.37, 41.77], [-10.86, 6.77, 41.77], [-11.07, 10.14, 39.83], [-13.68, 8.59, 37.58], [-10.32, 8.85, 35.63], [-12.93, 7.28, 35.63], [-11.07, 10.15, 33.68], [-13.75, 8.63, 31.44], [-12.35, 9.41, 29.56], [-10.93, 6.77, 29.54], [-11.01, 10.17, 27.6]], "largest_force_eV_per_A": 0.047}, "notes_on_the_results": {"warnings": ["The calculated cell of AuBr differs in shape from its measured one by over 5%, so the fit and the strains may not be the real crystal's."]}, "run_times": ["structure search with the learned potential PET-MAD and D3 (216 atoms): 195 s on 16 vCPUs (AMD EPYC).", "r²SCAN+rVV10 potentials and edges of a bulk crystal in our DFT code, 2 runs (5 to 8 atoms): 5 s each on 16 vCPUs (AMD EPYC).", "HSE06 band edges of a bulk crystal in our DFT code, 2 runs (5 to 8 atoms): 9 to 12 s each on 16 vCPUs (AMD EPYC).", "r²SCAN+rVV10 relaxation of a slab in our DFT code, 3 runs (96 to 216 atoms): 95 to 1,102 s each on 16 vCPUs (AMD EPYC, Intel Xeon).", "r²SCAN+rVV10 single point of a slab in our DFT code, 3 runs (96 to 216 atoms): 115 to 1,006 s each on 16 vCPUs (AMD EPYC)."]}